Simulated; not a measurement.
{"formula": "YCuAu4Zn2", "space_group": "R-3m", "property": "Mössbauer parameters", "of": {"nucleus": "197Au"}, "method": {"name": "r²SCAN", "program": "dft", "known_error": "Those of linear gold(I) were 11 to 38% too small, and those of square-planar gold(III) up to 1.9 mm/s off, most of all where the measured one is near zero."}, "notes": ["Spin–orbit coupling is left out, which can move the gradients at and beside Au. In our tests it moved some heavy elements' by next to nothing, and Bi's in Bi₂Se₃ by over half.", "The line was fitted to shifts from −1.47 to +2.45 mm/s, so one outside that range may be further off."], "caution": "Some of these results are doubtful; see the notes after them.", "values": {"sites": {"Au1": {"isomer_shift_mm_per_s": null, "quadrupole_splitting_mm_per_s": 0.7, "Vzz_1e21_V_per_m2": 6.6, "asymmetry": 0, "Vzz_axis": "along c (towards a neighbouring Zn)"}, "Au2": {"isomer_shift_mm_per_s": null, "quadrupole_splitting_mm_per_s": 0.08, "Vzz_1e21_V_per_m2": 0.73, "asymmetry": 0, "Vzz_axis": "along c (towards a neighbouring Cu)"}}}, "structure": {"cell": {"a": 4.383, "c": 25.537}, "sites": [["Y", "3a", 0, 0, 0], ["Cu", "3b", 0, 0, 0.5], ["Au", "6c", 0, 0, 0.131], ["Au", "6c", 0, 0, 0.3974], ["Zn", "6c", 0, 0, 0.2397]], "relaxed_in": "r²SCAN", "starting_structure": "a calculated one from the Alexandria database"}, "ground_state": {"method": "r²SCAN", "program": "dft", "energy_above_hull_meV_per_atom": 63, "magnetic_order": "none"}, "notes_on_the_results": {"notes": ["The parameters are for atoms at rest. Velocities are for the γ ray of 77.3 keV. The splitting has the sign of eQVzz, for the ground level's tabulated quadrupole moment Q of +547 mb (Stone, IAEA, INDC(NDS)-0833, 2021). A site's number counts its element's sites in the structure's order.", "At Au1 the isomer shift comes out as +1.97 mm/s.", "At Au2 the isomer shift comes out as +5.59 mm/s.", "At Au2, a coarser mesh of k-points changes the quadrupole splitting by 0.01 mm/s.", "By Löwdin's projections in the DFT code, Au1's d orbitals hold 9.77 electrons, and dxy + dx²−y² − (dxz + dyz)/2 − dz² is 0.00, with z along the axis of Vzz; Au2's d orbitals hold 9.69 electrons, and dxy + dx²−y² − (dxz + dyz)/2 − dz² is −0.01, with z along the axis of Vzz. These counts move charge from anions to cations, so they compare only between sites with like neighbours, and to about 0.03 electron. A positive imbalance makes Vzz more positive, but uneven p orbitals, which aren't counted, often outweigh it.", "The isomer shift is against a source in Pt, from the density at the nucleus by a straight line that is fitted to the measured shifts of 12 sites. It misses those by nearly a fifth of their range, so the shift isn't given as a value."]}, "run_times": {"this_property": ["r²SCAN single point with electric field gradients (8 atoms, 3,200 k-points): 3.2 min on 4 vCPUs (Intel Xeon).", "r²SCAN single point with electric field gradients on a coarser k-mesh as a check (8 atoms, 1,350 k-points): 56 s on 4 vCPUs (Intel Xeon).", "r²SCAN single point (8 atoms, 722 k-points): 53 s on 4 vCPUs (Intel Xeon).", "Together these used 20 vCPU-minutes."]}}